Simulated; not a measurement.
{"formula": "Cu7Ge3", "space_group": "C2/m", "property": "relaxed structure and formation energy", "method": {"name": "r²SCAN", "program": "dft", "known_error": "On alloys and other crystals with few anions or none in our tests, it missed measured formation enthalpies by 0.05 eV per atom and volumes by 1.5% on average. Its competing phases and elements may have used one too. Put on one zero, their energies agreed within 0.13 meV per atom in nine of ten, but about one magnetic run in fifty ended in another state."}, "notes": ["A learned potential took the relaxation's first steps, and DFT finished it. No distortion of lower symmetry was looked for, except any that an order of spins or orbitals brings, so the crystal may be unstable against one.", "The hull is built from a list of measured and predicted phases of these elements, in the same method. Most of those were relaxed by a learned potential and then loosely by DFT, which in a few left the potential's cell as it was.", "In our tests the cohesive energies of 22 transition metals missed by 0.4 eV per atom on average, and a compound carries its elements' errors in proportion.", "The states at the Fermi level are averaged over about 0.1 eV.", "A label such as Cu1 counts that element's sites, in the structure's order.", "The formation energy is relative to fcc Cu and diamond Ge.", "Our list of phases has no other structure of this formula, so none was compared."], "values": {"formation_energy_eV_per_atom": 0.087, "energy_above_hull_meV_per_atom": 87, "cohesive_energy_eV_per_atom": 3.8, "band_gap_eV": 0.0, "states_at_fermi_level_per_eV_per_atom": 0.29, "unenhanced_sommerfeld_coefficient_mJ_per_K2_per_mol_of_atoms": 0.68, "density_g_per_cm3": 8.62, "volume_Å3_per_atom": 12.76, "magnetic_order": "none", "dimensions_of_bonding": 3, "is_polar": false, "nearest_neighbours_Å": {"Cu–Ge": 2.55, "Cu–Cu": 2.59}, "neighbours": {"Cu1": "4 Ge (2 at 2.55 and 2 at 2.63 Å) and 8 Cu at 2.61 Å [cuboctahedron]", "Cu2": "5 Ge at 2.55 to 2.72 Å and 7 Cu (2 at 2.62, 4 at 2.65 and 1 at 2.67 Å) [cuboctahedron]", "Cu3": "7 Cu at 2.59 to 2.64 Å and 5 Ge (2 at 2.62, 2 at 2.63 and 1 at 2.71 Å) [cuboctahedron]", "Cu4": "4 Ge (2 at 2.57 and 2 at 2.58 Å) and 8 Cu at 2.59 to 2.67 Å [cuboctahedron]", "Ge1": "12 Cu (4 at 2.58, 6 at 2.63 and 2 at 2.65 Å) [cuboctahedron]", "Ge2": "10 Cu at 2.55 to 2.72 Å and 2 Ge at 2.84 Å [cuboctahedron]"}, "lowest_mixture_of_other_formulas": [{"formula": "Cu", "share_of_atoms": 0.7}, {"formula": "Ge", "share_of_atoms": 0.3}], "energy_above_that_mixture_meV_per_atom": 87}, "structure": {"cell": {"a": 13.433, "b": 3.686, "c": 5.265, "beta": 101.75}, "sites": [["Cu", "2a", 0, 0, 0], ["Cu", "4i", 0.2014, 0, 0.6089], ["Cu", "4i", 0.3992, 0, 0.1937], ["Cu", "4i", 0.4042, 0, 0.6947], ["Ge", "2c", 0, 0, 0.5], ["Ge", "4i", 0.1935, 0, 0.1203]], "relaxed_in": "r²SCAN", "before_relaxation": {"source": "a calculated one from the Alexandria database", "space_group": "C2/m", "cell": {"a": 13.47, "b": 3.757, "c": 5.376, "beta": 102.57}, "sites": [["Cu", "2a", 0, 0, 0], ["Cu", "4i", 0.2004, 0, 0.6091], ["Cu", "4i", 0.3984, 0, 0.1902], ["Cu", "4i", 0.4041, 0, 0.6931], ["Ge", "2c", 0, 0, 0.5], ["Ge", "4i", 0.1943, 0, 0.1238]]}}, "notes_on_the_results": {"notes": ["The relaxed crystal is itself among the listed phases, one from Alexandria.", "No lower state came from starting with parallel spins."]}, "run_times": {"relaxation_and_ground_state": ["The learned potential PET-MAD, first guess at the structure, which DFT may not use (10 atoms): 15 s on 4 vCPUs (AMD EPYC).", "r²SCAN single point, 5 runs (10 atoms): from 15 s (280 k-points, light settings) to 77 s (756 k-points) on 4 vCPUs, summing to 2.6 min.", "r²SCAN relaxation, 2 runs (10 atoms, 5 steps): 29 s (336 k-points) and 67 s (756 k-points) on 4 vCPUs (Intel Xeon 6975P-C).", "r²SCAN single point with band energies (10 atoms, 405 k-points, bands at 432 k-points): 60 s on 4 vCPUs (Intel Xeon Platinum 8488C).", "Together these used 22 vCPU-minutes."]}}